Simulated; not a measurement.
{"formula": "Mn5Ge2", "space_group": "Ibam", "property": "magnetic ground state among collinear orders", "method": {"name": "r²SCAN", "program": "dft", "known_error": "On metals of V to Ni other than oxides and halides in our tests, it told rightly whether a magnet has a net moment or is an antiferromagnet in 82 of 96, made strong magnets' net moments 14% too large on average, and gave moments to 13 of 22 that have no magnetic order."}, "notes": ["The moments are spins alone, and a site's is that within a sphere whose radius is about 0.4 of its atom's shortest bond.", "A label such as Mn1 counts that element's sites, in the structure's order.", "Moments that are too large can reverse the polarisation's sign, as they do in iron.", "In our tests r²SCAN made most magnetic metals' net moments too large, a few by over half. A weak moment can be several times too large, and even a large one may not be real.", "r²SCAN's large moments on Mn made several metals' volumes over 5% too large in our tests."], "caution": "Some of these results are doubtful; see the notes after them.", "structure": {"cell": {"a": 6.264, "b": 12.098, "c": 5.38}, "sites": [["Mn", "4a", 0, 0, 0.25], ["Mn", "8g", 0, 0.2313, 0.25], ["Mn", "8j", 0.1833, 0.4038, 0], ["Ge", "8j", 0.2243, 0.6186, 0]], "relaxed_in": "r²SCAN", "starting_structure": "a calculated one from the Materials Project"}, "values": {"magnetic_order": "ferrimagnetic", "kind_of_order_is_decided_in_this_method": true, "net_moment_μB_per_formula_unit": 2.41, "magnetisation_T": 0.28, "site_moments_μB": {"Mn1": 3.09, "Mn2": 3.48, "Mn3": -3.77, "Ge": -0.04}, "spin_polarisation_at_fermi_level_percent": -14, "list_of_orders": [{"order": "the ground state's order (spins opposed in none of the Mn1–Mn1 pairs at 2.61 Å, none of the Mn2–Mn2 pairs at 2.61 Å, all of the Mn2–Mn3 pairs at 2.75 Å and all of the Mn1–Mn3 pairs at 2.77 Å)", "energy_meV_per_magnetic_atom": -94}, {"order": "spins opposed in all of the Mn1–Mn1 pairs at 2.61 Å, none of the Mn2–Mn2 pairs at 2.61 Å, all of the Mn2–Mn3 pairs at 2.75 Å and half of the Mn1–Mn3 pairs at 2.77 Å", "energy_meV_per_magnetic_atom": -69}, {"order": "spins opposed in none of the Mn1–Mn1 pairs at 2.61 Å, half of the Mn2–Mn2 pairs at 2.61 Å, 3/4 of the Mn2–Mn3 pairs at 2.75 Å and all of the Mn1–Mn3 pairs at 2.77 Å", "energy_meV_per_magnetic_atom": -65}, {"order": "parallel spins", "energy_meV_per_magnetic_atom": 0}]}, "measured": ["Measured on Mn5Ge2 (κ, low-temperature phase): saturation moment per atom 0.14 μB (100 K, N-type ferrimagnet, compensation point 395 K)."], "ground_state": {"method": "r²SCAN", "program": "dft", "energy_above_hull_meV_per_atom": 0}, "notes_on_the_results": {"notes": ["By their coarse meshes of k-points, the list's energies can be several meV off.", "The polarisation is averaged over about 0.1 eV, and is negative since it favours the minority spin.", "Learned potentials relaxed some other structures of this formula and put them higher, and DFT didn't calculate them, so one may still be lower.", "Spins are opposed in all of the Mn1–Mn3 pairs at 2.66 Å and in none of the Mn1–Mn1 pairs at 2.69 Å.", "This is the lowest state found from 67 collinear starts. The list's distances and energies, per Mn, are from rougher runs with fewer k-points, on the structure relaxed from parallel spins. With the two compared states relaxed and with the full k-points, this state lies 115 meV per Mn below parallel spins. The list leaves out further states, from −59 up."]}}